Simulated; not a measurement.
{"formula": "MnZn", "space_group": "Pm-3m", "property": "phonon-limited electrical resistivity", "method": {"name": "An attempt at harmonic phonons and their coupling to each spin's electrons by linear response in PBEsol, without spin–orbit coupling", "program": "dft", "known_error": "It leaves out magnons and disorder of the spins, and in our tests it gave 0.24 to 0.79 times the measured resistivities of seven magnets that are ordered at 300 K, and Fe's current a polarisation of 21%, against 77% measured in a film (arXiv:2412.20531)."}, "notes": ["It's in PBEsol since we don't run r²SCAN's linear response on magnets.", "The remaining notes are on the crystal's structure and ground state.", "r²SCAN can give a metal moments that are too large, or that the real one lacks, and can choose the wrong order.", "r²SCAN's large moments on Mn made several metals' volumes over 5% too large in our tests."], "values": {"resistivity_300K_microohm_cm": null}, "structure": {"cell": {"a": 3.043}, "sites": [["Mn", "1a", 0, 0, 0], ["Zn", "1b", 0.5, 0.5, 0.5]], "relaxed_in": "r²SCAN", "starting_structure": "a measured one from the Crystallography Open Database"}, "ground_state": {"method": "r²SCAN", "program": "dft", "energy_above_hull_meV_per_atom": 0, "magnetic_order": "antiferromagnetic"}, "notes_on_the_results": {"notes": ["No value is given. In PBEsol it has an imaginary harmonic phonon, of 3.4i meV at q = (0.33, 0.33, 0) in the reciprocal axes of the cell that is given, as folded into the magnetic cell's zone. In this magnetic order the crystal may distort, or be held by its atoms' own motion, or the functional may be wrong. A mode this small can also come from too few k-points. In that phonon, Mn has 54% of the atoms' mean square displacement and Zn 46%. Of the mean square motion between Mn and its nearest neighbours (Zn), nearly all is across the bonds. The run stops at the first phonon past about 2.5i meV, so any that it hadn't reached may be more strongly imaginary. For the linear response, the crystal was first relaxed again in PBEsol, where its volume is 8.1% smaller. The moments within its atoms' spheres are 19% below the ground state's."]}, "run_times": {"this_property": ["PBEsol single point (4 atoms, 6×6×6 k-mesh, spin-polarised): 5 s on 4 vCPUs (Intel Xeon).", "PBEsol relaxation, 2 runs (4 atoms, spin-polarised): 7 s (9×9×9 k-mesh, 6 steps) and 14 s (16×16×16 k-mesh, 5 steps) on 4 vCPUs (Intel Xeon).", "PBEsol DFPT electron–phonon coupling with its ground state and Boltzmann resistivity, stopped early after an imaginary phonon (4 atoms, 9×9×9 k-mesh, 3×3×3 q-mesh, spin-polarised): 3.2 min on 16 vCPUs (Intel Xeon).", "Together these used 53 vCPU-minutes."]}}